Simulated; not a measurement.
{"formula": "Y2InS", "space_group": "R-3m", "property": "plasma frequency and Fermi velocity", "method": {"name": "r²SCAN+rVV10", "program": "The DFT code and BoltzTraP2 26.3.1", "known_error": "In our tests on 28 metals, its plasma frequencies missed the measured ones by 13% in the median and were mostly too high, most of all in the magnets Fe and FeSn, at 1.7 and 2.6 times the measured."}, "notes": ["BoltzTraP2 interpolated the bands from 264 irreducible k-points. The sums over the Fermi surface are at 300 K, without spin–orbit coupling. The plasma frequency is Drude's, unscreened. All electrons are taken to have one mean free path λ, which isn't calculated. Correlations that make electrons heavier are left out."], "structure": {"cell": {"a": 3.833, "c": 23.349}, "sites": [["Y", "6c", 0, 0, 0.2358], ["In", "3a", 0, 0, 0], ["S", "3b", 0, 0, 0.5]], "relaxed_in": "r²SCAN+rVV10", "starting_structure": "a calculated one from the Alexandria database"}, "values": {"plasma_frequency_eV": 3.73, "rms_fermi_velocity_1e5_m_per_s": 5.4, "resistivity_times_mean_free_path_1e-16_ohm_m2": 19.9, "lowest_plasma_frequency_eV": 3.22, "highest_plasma_frequency_eV": 3.96, "resistivity_times_mean_free_path_along_best_axis_1e-16_ohm_m2": 18.3, "resistivity_times_mean_free_path_along_worst_axis_1e-16_ohm_m2": 24.2}, "ground_state": {"method": "r²SCAN+rVV10", "program": "dft", "energy_above_hull_meV_per_atom": 33, "magnetic_order": "none"}, "notes_on_the_results": {"notes": ["The plasma frequency is 3.96 eV in the ab plane and 3.22 along c, with a root mean square of 3.73. On their own k-mesh, these sums have 0.45 states per eV and atom at the Fermi level.", "The resistivity times λ is 18.3 × 10⁻¹⁶ Ω m² in the ab plane and 24.2 along c, with a harmonic mean of 19.9."]}, "run_times": {"this_property": ["r²SCAN+rVV10 single point with band energies, 3 runs (4 atoms, 400 k-points): from 10 s (bands at 88 k-points) to 19 s (bands at 320 k-points) on 4 vCPUs (AMD EPYC), summing to 42 s.", "BoltzTraP2, band interpolation and Boltzmann transport, 2 runs (4 atoms, 3 bands): 3 s (88 irreducible k-points) and 4 s (264 irreducible k-points) on 4 vCPUs (AMD EPYC).", "Together these used 3.3 vCPU-minutes."]}}